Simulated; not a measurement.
{"formula": "CdSnAsP", "space_group": "I2_12_12_1", "property": "point defect", "of": {"defect": "Li on Cd's site"}, "method": {"name": "DD-RSH-CAM supercell at one k-point, with the atoms held where r²SCAN+rVV10 left them after a search in PBEsol, and corrected for its size", "program": "VASP 6.6.1, with our DFT code for the band gap and the permittivities, and pydefect 0.10.1 for the correction", "known_error": "Four deep acceptors' levels were 0.4 to 1.2 eV deeper than measured."}, "notes": ["Those differ slightly, which adds to the error of any difference between the runs, and can by itself fail a check.", "Charges from +1 to −1 were calculated, in a supercell of 48 atoms whose images lie 11.2 Å apart. There, at one mean-value k-point, away from Γ, VASP relaxed eight defect structures with PBEsol, and then, with r²SCAN+rVV10, the best at each charge that the defect held. A relaxation stops, often at its first step in the second functional, once it is predicted to gain under 4 meV more in the first or 8 meV in the second, and that gain is counted. One that runs out of steps may have up to 50 meV left. The size correction (after Kumagai and Oba) uses a static permittivity of 13.5 to 14.3 by axis, from our DFT code's perturbation theory with r²SCAN. That functional gives this crystal a direct gap of only 0.42 eV, so the permittivity is a rough one, from a coarse k-mesh that avoids the points of high symmetry.", "Only the nearest neighbours are listed, so longer bonds may be left out.", "A shallow level's depth isn't the hybrid's own, since the model takes its mass and permittivity from the study in r²SCAN."], "caution": "Some of these results are doubtful; see the notes after them.", "values": {"host_band_gap_eV": 0.78, "stable_charges": [0, -1], "transition_levels": [{"charges": "0/-1", "above_valence_band_eV": 0.03, "below_conduction_band_eV": 0.75, "kind": "shallow acceptor"}]}, "structure": {"cell": {"a": 5.967, "b": 6.04, "c": 11.78}, "sites": [["Cd", "4c", 0, 0.25, 0.1157], ["Sn", "4c", 0, 0.25, 0.6237], ["As", "4a", 0.2479, 0, 0.25], ["P", "4b", 0.25, 0.5122, 0]], "relaxed_in": "r²SCAN+rVV10", "starting_structure": "a calculated one, made by putting other elements into a structure from the Materials Project or the Crystallography Open Database and relaxing it with the learned potential PET-OMat"}, "ground_state": {"method": "r²SCAN+rVV10", "program": "our DFT code", "energy_above_hull_meV_per_atom": 4, "magnetic_order": "none"}, "notes_on_the_results": {"notes": ["VASP then ran DD-RSH-CAM on two of the defect's structures and on the perfect cell, with the atoms held. Those are the states that were stable in r²SCAN or might become so, and the hybrid hasn't tested any other charge. The valence-band top is the perfect cell's highest level, moved by r²SCAN's step from its k-point to the true top, and the gap of 0.8 eV is DD-RSH-CAM's by our DFT code. These values leave out spin–orbit coupling, which narrows the ground state's gap by 0.04 eV. DD-RSH-CAM's share of exact exchange falls from 100% at short range to 8% at long range, which is the inverse of the crystal's electronic permittivity, and is half way between at 0.4 Å.", "As the Fermi level rises through the gap, the defect's charge goes from 0 to −1. (0/−1) is shallow: no deeper state of its hole was found, and a hydrogen-like model with a calculated band mass of 0.38 free-electron masses binds it by roughly 0.027 eV. No positive state was found to be stable in the gap.", "Counting from the valence-band top, the study from r²SCAN+rVV10's energies, in HSE06's gap of 0.7 eV, has (0/−1) shallow, about 0.027 eV from the valence-band top by a hydrogen-like model.", "At a charge of −1, it has 2 P at 2.46 Å and 2 As at 2.52 Å, where Cd had 2 P at 2.57 Å and 2 As at 2.64 Å.", "In DD-RSH-CAM some of the charge is in a band at a charge of 0, so that state is left out.", "These further numbers aren't settled. A state at a charge of 0 isn't counted, since some of the charge is in a band. If it is counted, then by DD-RSH-CAM's own states, at 0 and −1, (0/−1) lies 0.14 eV above the valence-band top. The energy of so spread a hole depends on the cell. At its one k-point, the perfect crystal's highest filled level lies 0.14 eV below the valence-band top, and the hole gains up to 0.14 eV by exchange with itself.", "Another form of this crystal is 2 meV per atom lower, so this one may be unstable to a distortion that this supercell can't hold.", "The remaining notes are on the crystal's structure and ground state.", "In r²SCAN+rVV10, a gap as narrow as this crystal's is often half the real one, or less."]}, "run_times": {"this_property": ["Our DFT code, r²SCAN DFPT permittivity and Born charges with their ground state (8 atoms, 200 k-points, further k-points of its own for the field's response): 2.2 min on 16 vCPUs (AMD EPYC).", "Our DFT code, RPA@r²SCAN dielectric matrix at one q-point with its ground state (8 atoms, 4 k-points, 885 empty bands, 150 eV screening cutoff): 20 s on 16 vCPUs (AMD EPYC).", "Our DFT code, DD-RSH-CAM single point (8 atoms, 75 k-points): 98 s on 16 vCPUs (AMD EPYC).", "Our DFT code, r²SCAN single point, 2 runs (8 atoms): 11 s (48 k-points) and 15 s (200 k-points) on 4 vCPUs (AMD EPYC).", "Our DFT code, r²SCAN single point with band energies (8 atoms, 135 k-points, bands at 115 k-points): 12 s on 16 vCPUs (AMD EPYC).", "Our DFT code, r²SCAN single point with band energies, 2 runs (8 atoms, bands at 4 k-points): 9 s (5×5×5 k-mesh) and 16 s (135 k-points) on 4 vCPUs (AMD EPYC).", "Our DFT code, HSE06 single point (8 atoms, 75 k-points): 52 s on 16 vCPUs (AMD EPYC).", "Our DFT code, r²SCAN DFPT permittivity and Born charges with their ground state (8 atoms, 48 k-points): 4.8 min on 4 vCPUs (AMD EPYC).", "Our DFT code, r²SCAN DFPT Γ-point phonons with their ground state (8 atoms, 48 k-points): 12 min on 16 vCPUs (AMD EPYC).", "pydefect, finite-size charge corrections, 8 runs: 2 s each on 4 vCPUs (AMD EPYC), summing to 16 s.", "Its runs, timed or not, include those on the perfect crystal, and the semilocal search for the defect's structures."]}}